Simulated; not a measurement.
{"material": "amorphous Si₉₅Al₅ oxynitride with 44% N", "nominal_atomic_percent": {"Al": 1.91, "N": 27.2, "O": 34.62, "Si": 36.28}, "how_its_cells_were_made": "The learned potential PET-MAD-S 1.6 cooled 6 melts of about 100 atoms (starting temperature 3900 to 4300 K) at 86 to 95 K/ps, with its pressure corrected to DFT's, to 45% of their starting temperature, and then to 300 K in a few ps. VASP, in r²SCAN+rVV10 without spin, then relaxed each glass's atoms and volume at 0 K. Springs kept the hot anions from pairing. So fast a quench leaves more disorder than a real glass has, and the composition may really crystallise or unmix.", "cell": "Number 3 of 6. One cell's values scatter about the glass's.", "atoms_in_the_cell": {"Al": 2, "N": 28, "O": 35, "Si": 37}, "structure": {"method": "A learned potential's quench, last relaxed in r²SCAN+rVV10 by our DFT code.", "cubic_cell_side_angstrom": 10.706, "positions_angstrom": {"Al": [[8.9, 4.0, 0.11], [7.22, 6.17, 3.13]], "N": [[2.37, 4.67, 0.88], [5.38, 1.38, 5.69], [4.74, 4.74, 9.86], [9.07, 2.37, 0.97], [2.66, 7.96, 8.03], [8.61, 10.37, 0.83], [3.24, 3.15, 7.92], [0.61, 10.45, 0.01], [10.34, 8.9, 2.55], [8.69, 6.92, 4.22], [6.07, 6.26, 1.37], [6.9, 0.0, 7.46], [9.07, 4.18, 8.94], [4.43, 3.91, 4.93], [3.47, 10.52, 4.17], [4.61, 8.35, 2.92], [5.25, 8.36, 8.56], [7.09, 6.04, 9.12], [1.86, 0.69, 8.85], [2.15, 5.41, 6.69], [10.07, 5.39, 0.69], [5.85, 6.43, 4.48], [7.44, 8.28, 2.48], [4.88, 5.67, 7.25], [0.67, 3.38, 2.08], [3.46, 6.86, 5.29], [10.64, 0.7, 2.55], [5.3, 9.15, 5.64]], "O": [[5.67, 2.35, 3.16], [9.87, 6.73, 8.99], [0.86, 10.49, 4.91], [2.5, 1.66, 0.54], [7.14, 3.39, 5.17], [2.09, 5.17, 9.15], [6.47, 1.21, 1.01], [0.55, 3.42, 7.44], [0.66, 7.73, 0.32], [3.32, 2.92, 2.63], [9.03, 9.77, 4.42], [8.89, 6.01, 6.83], [7.85, 4.58, 3.0], [6.18, 8.91, 0.5], [6.11, 10.65, 3.51], [7.19, 4.1, 0.27], [2.07, 2.22, 4.7], [10.4, 1.98, 9.36], [9.62, 4.51, 5.0], [7.03, 7.79, 7.05], [7.77, 1.26, 9.52], [2.04, 4.76, 4.08], [5.92, 2.95, 7.83], [8.73, 7.81, 0.21], [4.51, 0.83, 8.28], [3.54, 7.07, 10.45], [2.71, 0.65, 6.52], [4.27, 0.16, 1.76], [8.93, 1.93, 7.27], [1.12, 6.46, 2.47], [0.42, 6.69, 5.19], [2.18, 9.06, 2.13], [3.3, 9.66, 10.28], [9.68, 10.4, 8.4], [9.18, 2.4, 3.71]], "Si": [[10.44, 10.29, 3.8], [5.81, 7.87, 1.75], [3.64, 8.33, 9.32], [0.21, 0.45, 9.19], [10.03, 6.89, 10.57], [8.76, 8.39, 3.53], [5.11, 10.63, 4.82], [2.25, 0.64, 5.02], [4.81, 5.51, 5.41], [1.89, 4.23, 7.84], [4.75, 4.02, 8.27], [3.16, 6.72, 7.12], [4.85, 7.82, 4.55], [2.96, 3.44, 4.11], [6.27, 5.33, 10.62], [6.11, 9.15, 7.21], [9.58, 6.1, 5.37], [8.35, 0.64, 8.13], [5.61, 0.96, 2.31], [8.44, 3.73, 4.21], [6.1, 6.91, 8.09], [5.72, 2.76, 4.73], [0.79, 5.05, 1.55], [7.97, 1.23, 0.43], [3.02, 1.41, 7.89], [8.71, 5.73, 8.42], [7.78, 8.9, 0.88], [2.25, 3.02, 1.42], [10.06, 2.3, 2.33], [2.27, 0.22, 10.44], [9.86, 2.96, 8.18], [1.85, 5.95, 5.14], [3.21, 5.45, 10.32], [5.75, 1.36, 7.37], [10.24, 10.32, 1.29], [3.58, 9.7, 2.67], [0.99, 7.96, 1.9]]}}, "density": {"method": "The volume that VASP's r²SCAN+rVV10 gave after the learned potential's quench.", "known_error": "It was 4% from the measured density (root mean square) in 45 oxide glasses and dense films.", "g_per_cm3": 2.77}, "thermal_conductivity": {"method": "Calculated by the harmonic theory of Allen and Feldman, in r²SCAN+rVV10 without spin, by our plane-wave PAW DFT code. That relaxed the cell's atoms again at its volume, to 0.003 eV/Å, and found its force constants by perturbation theory, at 500 eV and Γ. They were interpolated to 4×4×4 wavevectors, with the long-ranged forces of the Born charges. A mode's diffusivity sums its couplings to the others by the heat flux, and we gave that sum's delta function a Gaussian's standard deviation of 1.6 meV, which is four spacings of the lower half of the modes. The modes have Bose–Einstein statistics, and the structure is frozen at every temperature. Anharmonicity, the long free paths of sound waves, any electrons' heat and a film's interfaces are left out.", "known_error": "It usually reads low, and it failed its check on films. For about 55 bulk oxide glasses at room temperature, it gave a median 0.8 of the measured value, and 0.65 to 1.1 for eight in ten. About a quarter of those were measured as diffusivities, which we multiplied by our own heat capacities. For 19 oxide and nitride films the median was 0.8 too, but that range was 0.5 to 1.6, and it predicted the changes between one laboratory's films no better than assuming none. In–Zn and In–Ga–Zn oxides read 0.45 to 0.75, and no oxide of Hf or Zr could be checked. Other temperatures are nearly unchecked, and the cold values can be much lower still, as Si₃N₄'s was at 100 K.", "cautions": ["Some of these results are doubtful; see the notes after them."], "at_300_k_w_per_m_k": 1.08, "along_x_y_and_z_at_300_k_w_per_m_k": [1.08, 1.22, 0.946], "by_temperature_w_per_m_k": {"100 K": 0.433, "150 K": 0.669, "200 K": 0.847, "250 K": 0.98, "300 K": 1.08, "400 K": 1.22, "500 K": 1.31, "600 K": 1.36}, "notes_on_the_results": {"cautions": ["In this cell, halving or doubling the Gaussian changes the value at 100 K by 12%."]}}, "dielectric_response": {"method": "Perturbation theory in r²SCAN+rVV10 by our DFT code, on a shifted 2×2×2 mesh, with the ions' part from the harmonic modes at Γ. One soft mode can dominate that part in a cell.", "known_error": "These weren't themselves checked against measurements. In 356 oxide cells both constants were a median 2% above those of a method in VASP, whose static constant erred by about 25% against measured oxides. That one was 1.6 to 1.8 times too high for five of nine films with much La or Zr, and only 0.4 to 0.6 of the four highest measured constants, those of Nb₂O₅, SrTa₂O₆, LaLuO₃ and a bismuth borate.", "electronic_dielectric_constant": 3.05, "static_dielectric_constant": 5.91, "mean_born_charges_e": {"Al": 2.76, "N": -2.18, "O": -1.78, "Si": 3.19}}, "run_times": ["r²SCAN+rVV10 relaxation, perturbation theory with a field and Allen–Feldman sums in our DFT code (102 atoms): 371 s on 16 vCPUs (AMD EPYC)."]}